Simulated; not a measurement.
{"material": "amorphous Ge₂₆Te₇₄", "family": "selector and phase-change alloys", "design": {"base": "Te", "second": "Ge", "second_percent": 26, "third": null, "third_percent": 0, "fourth": null, "fourth_percent": 0}, "nominal_atomic_percent": {"Ge": 26.0, "Te": 74.0}, "method": "One cell of this glass, which learned potentials quenched from the melt and DFT then relaxed. One cell's values scatter about the glass's. The melts were cooled under a load, which was chosen to bring six trial glasses near their measured densities. So fast a quench leaves more disorder than a real glass has, and the composition may really crystallise or unmix. VASP then calculated the cells in r²SCAN+rVV10 at one k-point, without spin. A cell counts as relaxed if no force is over 0.15 eV/Å. A learned potential proposes how the ions follow a strain or a field, and directions in which it slides are pinned. That can leave one cell's modulus a fifth too high. The moduli are Voigt's averages, an upper bound. Neighbours are counted within 0.4 Å of the sum of their covalent radii but not across four-membered rings, and their means are over the atoms. The mean bond length averages each kind of bond's median. The formation energy is from the elements' crystals and molecules, whose runs had their own cutoff and k-meshes, with no correction. The electrons' responses are plain r²SCAN's. The spectrum is of independent electrons on a finer mesh, with the empty bands raised by HSE06's shift. Tauc's line is fitted where α is 100,000 to 400,000 per cm. The index is at 1550 nm, from that spectrum alone. The index leaves out the defects' absorption, below the Tauc gap or under 0.25 eV in r²SCAN. A nearly gapless cell's index can be a fifth from the others'.", "check_against_measurements": {"summary": "Against measurements on chalcogenide films and glasses, this method's mean error, and its root-mean-square error in a change, were: density 3% low and 4% (32 cases, and 1 with no value); Young's modulus 14% low and 20% (32 cases); index 7% high and 11% (18 cases); dielectric constant κ 4% high and 24% (8 cases, and 2 with no value); Tauc gap 22% low and 29% (27 cases). Over amorphous materials of all sorts, they were 1% high and 2% for 50 bond lengths, and 1% high and 13% for 53 coordination numbers. Between like materials the Tauc gap did no better than predicting no change. There were too few cases to judge dielectric constant κ. No formation energy or thermal conductivity was compared.", "properties": {"density": {"bar": "met", "least_change_taken_as_resolved": "10%"}, "Young's modulus": {"bar": "missed, with an error in a change of 20%, against a bar of 13% and 44% for predicting no change", "least_change_taken_as_resolved": "22%"}, "refractive index": {"bar": "missed, with an error in a change of 11%, against a bar of 3.5% and 22% for predicting no change", "least_change_taken_as_resolved": "13%"}, "mean bond length": {"bar": "missed, with an error in a change of 2.7% among films, against a bar of 2% and 22% for predicting no change", "least_change_taken_as_resolved": "4%"}, "mean coordination number": {"bar": "missed, with an error in a change of 13% (15% among films), against a bar of 10% and 69% for predicting no change", "least_change_taken_as_resolved": "17%"}}, "failed": {"Tauc gap, between like materials": "an error in a change of 29%, against a bar of 9% and 24% for predicting no change"}}, "atoms_in_the_cell": {"Ge": 26, "Te": 74}, "density_g_per_cm3": 5.556, "youngs_modulus_gpa": 22.051, "mean_coordination": 2.52, "mean_bond_length_angstrom": 2.71, "formation_energy_ev_per_atom": 0.071, "bulk_modulus_gpa": 18.527, "shear_modulus_gpa": 8.47, "failures": [], "structure_from_the_learned_potential": {"cubic_cell_side_angstrom": 14.887, "positions_angstrom": {"Ge": [[13.09, 3.199, 12.418], [5.034, 14.762, 1.041], [13.192, 3.073, 6.684], [11.145, 9.605, 4.577], [14.406, 13.006, 4.083], [9.262, 4.592, 11.294], [7.943, 10.288, 10.051], [10.201, 5.667, 4.894], [5.397, 1.527, 7.263], [3.87, 7.273, 4.746], [1.244, 4.631, 10.225], [3.636, 11.223, 10.971], [1.163, 3.387, 14.481], [3.186, 14.573, 4.949], [8.814, 11.061, 1.43], [2.012, 12.901, 1.894], [0.637, 5.479, 5.088], [8.589, 3.367, 7.307], [10.05, 11.528, 7.9], [4.784, 10.77, 2.543], [4.114, 6.127, 1.124], [7.335, 8.026, 3.499], [2.502, 4.175, 6.412], [9.085, 6.986, 8.266], [0.273, 9.841, 11.335], [0.42, 9.154, 3.651]], "Te": [[8.091, 12.721, 9.144], [6.377, 13.099, 3.161], [13.437, 10.744, 5.294], [5.274, 6.091, 13.648], [1.4, 8.007, 5.895], [9.361, 7.409, 14.173], [10.634, 2.392, 12.189], [2.511, 6.832, 9.549], [0.954, 11.698, 8.004], [12.141, 14.802, 3.84], [7.283, 13.368, 14.821], [14.691, 1.226, 11.717], [13.68, 5.288, 10.972], [11.975, 13.179, 7.437], [3.6, 0.219, 10.666], [1.66, 7.765, 12.092], [6.918, 2.027, 13.094], [13.423, 1.5, 8.831], [9.798, 13.288, 3.277], [14.805, 2.285, 4.741], [10.072, 3.517, 1.566], [1.047, 0.724, 14.227], [4.165, 2.503, 5.143], [11.014, 0.26, 9.282], [1.362, 12.155, 11.747], [2.564, 4.245, 12.467], [7.369, 1.371, 10.437], [5.849, 5.753, 3.045], [7.729, 5.176, 14.481], [6.016, 2.468, 1.452], [10.433, 4.571, 8.869], [5.367, 13.077, 11.537], [7.703, 0.598, 6.41], [6.375, 12.968, 5.935], [10.912, 3.149, 5.356], [9.921, 11.024, 13.764], [7.156, 6.653, 10.185], [4.122, 14.239, 8.006], [13.684, 7.051, 2.884], [2.421, 4.169, 1.729], [6.056, 3.441, 8.981], [7.029, 10.357, 12.502], [7.807, 5.659, 6.016], [13.501, 0.353, 1.368], [1.06, 9.561, 0.138], [9.459, 14.733, 0.851], [5.476, 9.362, 5.099], [14.058, 5.399, 7.331], [14.375, 12.551, 1.125], [4.267, 1.288, 13.65], [11.004, 9.445, 2.028], [4.428, 5.883, 7.125], [10.426, 9.526, 9.61], [6.412, 8.827, 8.534], [1.819, 2.699, 8.559], [4.493, 9.122, 12.237], [13.126, 9.91, 12.92], [14.415, 7.195, 0.199], [2.874, 8.35, 2.026], [2.46, 0.546, 2.338], [0.726, 14.886, 6.084], [13.513, 3.883, 0.025], [2.336, 11.765, 4.207], [9.053, 10.782, 5.574], [10.88, 6.641, 11.973], [6.772, 9.273, 1.122], [3.699, 12.053, 0.157], [12.654, 12.235, 11.451], [11.378, 13.411, 13.668], [10.093, 6.213, 2.329], [8.135, 2.428, 3.226], [14.24, 9.654, 8.884], [3.437, 10.562, 8.395], [11.793, 7.447, 5.967]]}}, "structure_relaxed_by_dft": {"cubic_cell_side_angstrom": 15.017, "positions_angstrom": {"Ge": [[13.212, 3.324, 12.624], [5.224, 14.671, 0.942], [13.309, 3.122, 6.761], [11.216, 9.731, 4.593], [14.477, 13.14, 4.081], [9.328, 4.57, 11.421], [7.949, 10.322, 10.011], [10.293, 5.629, 4.985], [5.407, 1.571, 7.347], [3.853, 7.244, 4.833], [1.199, 4.64, 10.42], [3.649, 11.355, 11.086], [1.294, 3.483, 14.665], [3.19, 14.704, 4.922], [8.933, 11.083, 1.509], [2.036, 12.928, 1.894], [0.638, 5.6, 5.143], [8.633, 3.331, 7.418], [10.046, 11.638, 7.839], [4.822, 10.729, 2.557], [4.233, 6.18, 1.155], [7.379, 8.034, 3.547], [2.47, 4.23, 6.523], [9.075, 7.007, 8.335], [0.257, 10.003, 11.52], [0.42, 9.301, 3.766]], "Te": [[8.042, 12.775, 9.08], [6.476, 13.062, 3.052], [13.476, 10.873, 5.415], [5.351, 6.07, 13.741], [1.408, 8.092, 5.993], [9.708, 7.439, 14.245], [10.785, 2.5, 12.476], [2.456, 6.833, 9.669], [0.93, 11.932, 8.167], [12.243, 14.983, 3.765], [7.355, 13.353, 14.679], [14.845, 1.371, 11.876], [13.756, 5.415, 11.144], [12.026, 13.29, 7.488], [3.744, 0.237, 10.812], [1.651, 7.885, 12.204], [7.002, 2.07, 13.269], [13.47, 1.526, 8.896], [9.977, 13.442, 3.06], [14.905, 2.304, 4.789], [10.223, 3.41, 1.578], [1.097, 0.82, 14.346], [4.132, 2.521, 5.244], [11.019, 0.323, 9.182], [1.388, 12.313, 11.93], [2.662, 4.359, 12.612], [7.509, 1.502, 10.598], [5.993, 5.727, 3.034], [7.909, 5.346, 14.446], [6.154, 2.229, 1.611], [10.498, 4.558, 8.973], [5.466, 13.176, 11.607], [7.724, 0.72, 6.425], [6.08, 13.336, 5.754], [10.975, 3.106, 5.456], [9.924, 11.161, 13.965], [7.22, 6.688, 10.337], [4.166, 14.396, 8.131], [13.751, 7.241, 2.898], [2.557, 4.222, 1.802], [6.103, 3.497, 9.052], [7.099, 10.318, 12.49], [7.86, 5.605, 6.089], [13.756, 0.419, 1.382], [1.329, 9.674, 0.204], [9.194, 14.988, 0.78], [5.458, 9.381, 5.104], [14.165, 5.482, 7.374], [14.543, 12.73, 1.044], [4.378, 1.276, 13.793], [11.137, 9.535, 2.028], [4.442, 5.886, 7.269], [10.467, 9.637, 9.549], [6.425, 8.712, 8.56], [1.799, 2.763, 8.666], [4.485, 9.197, 12.301], [13.218, 10.008, 13.081], [14.568, 7.458, 0.213], [2.892, 8.352, 2.174], [2.632, 0.429, 2.274], [0.634, 14.987, 6.041], [13.779, 4.012, 0.067], [2.337, 11.873, 4.261], [9.067, 10.893, 5.498], [10.948, 6.709, 11.858], [6.839, 9.272, 1.164], [3.781, 12.126, 0.164], [12.631, 12.384, 11.641], [11.57, 13.395, 14.011], [10.214, 6.042, 2.398], [8.34, 2.39, 3.374], [14.38, 9.856, 9.051], [3.388, 10.75, 8.5], [11.836, 7.55, 5.967]]}}, "run_times": ["melt and quench on a learned NEP in LAMMPS, and an anneal on PET-MAD-S 1.6, 6 runs (100 atoms): 687 to 747 s each on 4 vCPUs (Intel Xeon).", "r²SCAN+rVV10 relaxation in VASP, 6 runs (100 atoms): 856 to 2,336 s each on 16 vCPUs (AMD EPYC).", "r²SCAN response to a field in VASP, with no result, 2 runs: 4,970 to 10,559 s each on 16 vCPUs (AMD EPYC, Intel Xeon).", "r²SCAN+rVV10 elastic constants in VASP, 6 runs (100 atoms): 956 to 3,250 s each on 16 vCPUs (AMD EPYC, Intel Xeon).", "HSE06 levels in VASP, 4 runs (100 atoms): 178 to 322 s each on 16 vCPUs (AMD EPYC, Intel Xeon).", "r²SCAN optical spectrum in VASP, 4 runs (100 atoms): 440 to 821 s each on 16 vCPUs (AMD EPYC, Intel Xeon).", "r²SCAN response to a field in VASP, 2 runs (100 atoms): 4,658 to 4,805 s each on 16 vCPUs (AMD EPYC).", "r²SCAN+rVV10 force constants in VASP, 2 runs (100 atoms): 601 to 838 s each on 16 vCPUs (AMD EPYC, Intel Xeon)."]}